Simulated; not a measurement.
{"formula": "LaGaSe2", "space_group": "P2_1/m", "property": "Bader charges", "method": {"name": "r²SCAN+rVV10, with Bader's analysis of the density", "program": "our DFT code", "known_error": "In our tests on over 100 crystals, our DFT code's and VASP's mean charges of an element differed by 0.01 e in the median, and by about 0.3 e at most, in perchlorates, where our DFT code's match a calculation with all the electrons."}, "notes": ["Sites are numbered by element in the order of the structure's list, and are given only where an element's atoms differ by 0.05 e or more.", "A Bader charge is not an oxidation state: in a salt it's usually smaller, and in an alloy it also counts how the atoms share the space.", "Our own script averages the atoms' charges, and gives any maximum of the density on a bond between two like atoms of a non-metal or metalloid to those atoms."], "caution": "The crystal's structure or ground state is in some doubt; see the notes after the results.", "structure": {"cell": {"a": 4.208, "b": 4.232, "c": 11.067, "beta": 91.22}, "sites": [["La", "2e", 0.2394, 0.25, 0.3275], ["Ga", "2e", 0.6615, 0.25, 0.8846], ["Se", "2e", 0.2542, 0.25, 0.6067], ["Se", "2e", 0.7407, 0.25, 0.1114]], "relaxed_in": "r²SCAN+rVV10", "starting_structure": "a calculated one from the Alexandria database"}, "values": {"mean_charges_e": {"La": 1.75, "Ga": 0.44, "Se": -1.1}, "charges_of_unlike_sites_e": {"Se1": -1.22, "Se2": -0.97}, "mean_basin_volumes_Å3": {"La": 21.1, "Ga": 18.5, "Se": 29.5}}, "ground_state": {"method": "r²SCAN+rVV10", "program": "our DFT code", "energy_above_hull_meV_per_atom": 56, "magnetic_order": "none"}, "notes_on_the_results": {"notes": ["The remaining notes are on the crystal's structure and ground state.", "Another structure of this formula, one from Alexandria in space group Pm, lies 28 meV per atom below the crystal.", "In r²SCAN+rVV10, a gap as narrow as this crystal's is often half the real one, or less."]}, "run_times": {"this_property": ["Our DFT code, r²SCAN+rVV10 single point with Bader charges (8 atoms, 196 k-points): 14 s on 4 vCPUs (AMD EPYC)."]}}